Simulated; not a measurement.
{"formula": "AgScTiS4", "space_group": "Imma", "property": "band gap", "method": {"name": "HSE06, without phonons or spin–orbit coupling, but for the values that name the coupling", "program": "dft", "known_error": "In our tests on nine compounds of Cu with an early transition metal, HSE06 was usually too wide, by 0.3 eV on average, and in two such oxides of Ag it was within 0.25."}, "notes": ["The change that spin–orbit coupling makes to the gap is from HSE06 made self-consistent with it."], "values": {"band_gap_eV": 0.64, "gap_type": "direct", "valence_top_at": "Γ", "conduction_bottom_at": "Γ", "least_direct_gap_eV": 0.64, "band_gap_with_spin_orbit_eV": 0.63, "least_direct_gap_with_spin_orbit_eV": 0.63}, "structure": {"cell": {"a": 7.278, "b": 7.552, "c": 10.517}, "sites": [["Ag", "4e", 0, 0.25, 0.6302], ["Sc", "4a", 0, 0, 0], ["Ti", "4c", 0.25, 0.25, 0.25], ["S", "8h", 0, 0.0295, 0.2458], ["S", "8i", 0.2368, 0.25, 0.0192]], "relaxed_in": "r²SCAN", "starting_structure": "a calculated one from the Alexandria database"}, "ground_state": {"method": "r²SCAN", "program": "dft", "energy_above_hull_meV_per_atom": 0, "band_gap_eV": 0.08, "magnetic_order": "none"}, "run_times": {"this_property": ["HSE06 single point with band energies, 6 runs (14 atoms): from 19 s (3×3×3 k-mesh, bands at 3 k-points) to 37 s (4×4×4 k-mesh, bands at 4 k-points) on 16 vCPUs (AMD EPYC), summing to 2.9 min.", "HSE06 single point, 3 runs (14 atoms): from 34 s (3×3×3 k-mesh) to 82 s (4×4×4 k-mesh) on 16 vCPUs (AMD EPYC), summing to 2.7 min.", "r²SCAN+SOC single point with band energies (14 atoms, 5×5×5 k-mesh, with a search for the band edges over many further k-points): 21 s on 16 vCPUs (AMD EPYC).", "HSE06+SOC single point (14 atoms, 45 k-points): 2.1 min on 16 vCPUs (AMD EPYC).", "HSE06+SOC single point with band energies (14 atoms, 45 k-points, bands at 4 k-points): 2.8 min on 32 vCPUs (AMD EPYC).", "Together these used 3.6 vCPU-hours."]}}